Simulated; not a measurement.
{"formula": "PH2F3", "space_group": "Cmc2_1", "property": "refractive index and optical absorption", "method": {"name": "r²SCAN+rVV10 by independent particles, moved to HSE06's gap, without excitons, local fields, phonons or spin–orbit coupling", "program": "dft", "known_error": "In our tests on three crystals of molecules or rare-gas atoms the refractive index was 6 to 9% too high, partly because their relaxed cells are denser than the measured ones."}, "notes": ["The onsets rest on HSE06's gap, which is too narrow in such crystals, and leave out excitons, which lower a real edge and so take back much of that error, or reverse it. In our two tests, that gap lay 0.3 and 0.4 eV above the measured edge of absorption.", "Coordinates of k are in the reciprocal axes of the conventional cell.", "The remaining notes are on the crystal's structure and ground state.", "In a crystal of molecules, the gap in r²SCAN+rVV10 was typically 35 to 45% narrower than by G₀W₀ in our tests."], "values": {"refractive_index_at_long_wavelengths": 1.44, "electronic_permittivity": 2.08, "refractive_index_at_589_nm": 1.45, "refractive_index_at_589_nm_by_polarisation": {"along a": 1.43, "along b": 1.44, "along c": 1.47}, "birefringence_at_long_wavelengths": 0.037, "birefringence_at_589_nm": 0.037, "abbe_number": 90, "onset_of_direct_absorption_at_1_per_μm_eV": 8.63, "onset_above_band_gap_eV": 0.07, "onset_of_direct_absorption_at_10_per_μm_eV": 9.27, "direct_absorption_at_589_nm_per_μm": 0, "efficiency_of_an_ideal_solar_cell_0.5_μm_thick_by_direct_absorption_percent": 0.0}, "structure": {"cell": {"a": 5.424, "b": 8.013, "c": 5.979}, "sites": [["P", "4a", 0, 0.1831, 0], ["H", "8b", 0.2282, 0.1078, 0.022], ["F", "4a", 0, 0.1381, 0.7305], ["F", "4a", 0, 0.2283, 0.2677], ["F", "4a", 0, 0.3731, 0.9409]], "relaxed_in": "r²SCAN+rVV10", "starting_structure": "a calculated one from the Materials Project"}, "ground_state": {"method": "r²SCAN+rVV10", "program": "dft", "energy_above_hull_meV_per_atom": 62, "magnetic_order": "none"}, "notes_on_the_results": {"notes": ["Every transition is moved up by 1.30 eV, which makes the least direct gap 8.60 eV, as in HSE06. The band gap in HSE06 is 8.56 eV, and without phonons nothing is absorbed between the two.", "The transition across r²SCAN+rVV10's least direct gap, at a point near k = (0, 0.86, 0), is weak: its Kane energy 2|p|²/m is 0.46 eV, as a mean over polarisations (1.4 along a, 0.00 along b and 0.00 along c). The first transition at that point whose mean Kane energy is 1 eV or more lies 0.42 eV higher.", "Some polarisation reaches 1 per μm at 8.60 eV, and at 9.36 eV all of them do, a spread of 0.76 eV. By axis, it is first reached at 8.60 eV along a, 9.21 eV along b and 9.36 eV along c.", "Up to 16 eV, the mean ε₂, smoothed by 0.1 eV, has peaks of 1.2 at 10.3 eV, 1.6 at 12.7 eV and 3.3 at 14.9 eV.", "The remaining notes are on the crystal's structure and ground state.", "The crystal lies 62 meV per atom above another structure of this formula, one built by analogy with a form of AsCl₂F₃, in space group P4/n, made of separate PF₆ and PH₄ groups."]}, "run_times": {"this_property": ["HSE06 single point with band energies (12 atoms, 48 k-points, bands at 5 k-points): 13 s on 16 vCPUs (AMD EPYC).", "r²SCAN+rVV10 single point with independent-particle optics (12 atoms, 144 k-points, 72-point k-mesh for the optics, 64 bands, k·p interpolation between the k-points): 33 s on 4 vCPUs (AMD EPYC).", "r²SCAN+rVV10 single point with independent-particle optics (12 atoms, 144 k-points, 1 k-point for the optics, 25 empty bands): 16 s on 4 vCPUs (AMD EPYC).", "Together these used 6.7 vCPU-minutes."]}}